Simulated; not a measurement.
{"material": "MgS₀.₄₃₇₅Te₀.₅₆₂₅/AlSb on AlSb(110)", "family": "junctions between semiconductors of different families", "design": {"substrate": "AlSb", "face": "110", "first": "MgS0.4375Te0.5625", "second": "AlSb"}, "junction": "MgS₀.₄₃₇₅Te₀.₅₆₂₅/AlSb on AlSb(110)", "substrate": "AlSb", "face": "110", "method": "VASP. Each layer is strained to the substrate's lattice and relaxed in r²SCAN+rVV10. Its band edges are HSE06's, plus the shift that spin–orbit coupling gives the valence edge in r²SCAN. A superlattice of the two, relaxed in r²SCAN, lines them up. An alloy's conduction edge is the centre of its lowest unfolded valley. Its valence edge comes from the centre of its cell's three top levels, split again by the standard three-band formula, with its parents' calculated splitting under this strain and the cell's own strength of spin–orbit coupling.", "check_against_measurements": {"summary": "Against 14 measured junctions between families, the barrier for holes missed by 0.38 eV on average and by up to 0.75. Ten have germanium or its tin alloy as one side, six of them from one laboratory, and all ten steps came out too large in size. Only two join a III–V to a II–VI, and both came out about 0.2 eV too small. The other two, with silicon and copper chloride, came out 0.6 eV too small, and silicon-rich layers were left out of these rules after that was seen. Ten were measured on (001), where the offset depends on the interface's make-up, and all were calculated on (110). Barriers for electrons missed by 0.34 on average, their changes were no better than predicting none, and the gaps weren't scored.", "properties": {"barrier for holes": {"bar": "missed, with values 0.38 eV off on average against a bar of 0.34, though its error in a change is 0.17 where predicting no change has 0.49", "least_change_taken_as_resolved": "0.65 eV"}}, "failed": {"barrier for electrons": "an error in a change of 0.34 eV, against a bar of 0.17 and 0.33 for predicting no change"}}, "limits": "The atoms are at rest and the interfaces abrupt. Each layer is taken as coherent and uniform, whether or not it could be grown so. This method's gaps are mostly too small, by up to about 0.3 eV in cubic III–V compounds, 0.5 in cubic II–VI ones and 0.9 in ZnO, so it can close a narrow gap that is really open. Real interfaces between families mix and dope each other, which is left out. Against the centre of the top levels in cells of 256 atoms, in r²SCAN without spin–orbit coupling, an alloy's valence edge was mostly within 0.04 eV, but up to 0.12 too low in alloys of very unlike anions, whose highest, partly localised level lay up to 0.18 above it. The small cell also mixes the valleys, so the conduction edge can lie 0.3 eV above the cell's lowest level, and is then uncertain by about 0.1.", "definition": "A barrier is the step in energy that a carrier meets in passing from the first layer into the second, as the mean of the superlattice's two interfaces. For electrons it is the second layer's conduction edge less the first's, and for holes the first layer's valence edge less the second's.", "barriers_eV": {"HSE06": {"electrons": 0.264, "holes": -1.364}, "HSE06 with spin–orbit coupling": {"electrons": 0.264, "holes": -1.432}}, "alignment_as_calculated": "of type II, with electrons in the first layer and holes in the second, whose edges lie 1.28 eV apart, though its smaller barrier is near enough to zero for the method's error to change the type", "first_layer": {"material": "MgS0.4375Te0.5625", "cell": "one special quasirandom structure of 32 atoms", "unstrained_a_by_Vegards_law_A": 6.1, "mean_strain_in_plane_percent": 1.07, "strain_along_growth_axis_percent": -0.99, "mean_tensile_stress_in_plane_GPa": 1.2, "mean_bond_lengths_A": {"Mg–S": 2.504, "Mg–Te": 2.782}, "band_gap_eV": {"HSE06": 2.848, "HSE06 with spin–orbit coupling": 2.711}, "HSE06_valleys_above_conduction_edge_eV": {"Γ": [0.0], "X": [0.49, 0.49, 0.45], "Δ": [0.66, 0.66, 0.61], "L": [1.22, 1.22, 1.29, 1.29]}, "splitting_of_top_two_valence_bands_from_its_parents_under_this_strain_eV": 0.072, "small_cells_own_highest_level_above_the_valence_edge_eV": 0.055, "structure_before_relaxing": {"cell_A": [[8.719, 0.0, 0.0], [0.0, 12.33, 0.0], [0.0, 0.0, 8.572]], "symbols": ["Mg", "S", "Mg", "S", "Mg", "Te", "Mg", "Te", "Mg", "S", "Mg", "S", "Mg", "Te", "Mg", "S", "Mg", "Te", "Mg", "Te", "Mg", "Te", "Mg", "Te", "Mg", "S", "Mg", "S", "Mg", "Te", "Mg", "Te"], "positions_A": [[0.0, 0.0, 1.072], [0.0, 1.541, 3.215], [2.18, 3.082, 3.215], [2.18, 4.624, 1.072], [0.0, 0.0, 5.358], [0.0, 1.541, 7.501], [2.18, 3.082, 7.501], [2.18, 4.624, 5.358], [0.0, 6.165, 1.072], [0.0, 7.706, 3.215], [2.18, 9.248, 3.215], [2.18, 10.789, 1.072], [0.0, 6.165, 5.358], [0.0, 7.706, 7.501], [2.18, 9.248, 7.501], [2.18, 10.789, 5.358], [4.359, 0.0, 1.072], [4.359, 1.541, 3.215], [6.539, 3.082, 3.215], [6.539, 4.624, 1.072], [4.359, 0.0, 5.358], [4.359, 1.541, 7.501], [6.539, 3.082, 7.501], [6.539, 4.624, 5.358], [4.359, 6.165, 1.072], [4.359, 7.706, 3.215], [6.539, 9.248, 3.215], [6.539, 10.789, 1.072], [4.359, 6.165, 5.358], [4.359, 7.706, 7.501], [6.539, 9.248, 7.501], [6.539, 10.789, 5.358]]}, "structure_after_relaxing": {"cell_A": [[8.719, 0.0, 0.0], [0.0, 12.33, 0.0], [0.0, 0.0, 8.541]], "symbols": ["Mg", "S", "Mg", "S", "Mg", "Te", "Mg", "Te", "Mg", "S", "Mg", "S", "Mg", "Te", "Mg", "S", "Mg", "Te", "Mg", "Te", "Mg", "Te", "Mg", "Te", "Mg", "S", "Mg", "S", "Mg", "Te", "Mg", "Te"], "positions_A": [[0.015, -0.214, 1.253], [0.071, 1.431, 3.132], [1.996, 3.032, 3.019], [2.147, 4.68, 1.16], [0.208, -0.036, 5.13], [0.065, 1.423, 7.518], [2.178, 3.251, 7.668], [2.153, 4.689, 5.262], [0.182, 6.198, 1.254], [0.057, 7.831, 3.123], [2.166, 9.239, 3.186], [2.15, 10.756, 1.186], [0.002, 6.438, 5.156], [0.076, 7.817, 7.55], [2.164, 9.606, 7.509], [2.134, 10.715, 5.244], [4.363, -0.373, 1.142], [4.301, 1.485, 3.16], [6.732, 2.829, 3.191], [6.546, 4.693, 1.138], [4.163, -0.216, 5.296], [4.286, 1.407, 7.535], [6.529, 3.042, 7.46], [6.557, 4.702, 5.247], [4.148, 6.179, 1.262], [4.29, 7.834, 3.121], [6.539, 9.042, 3.002], [6.579, 10.751, 1.19], [4.346, 6.396, 5.131], [4.31, 7.836, 7.538], [6.582, 9.422, 7.675], [6.587, 10.734, 5.228]]}}, "second_layer": {"material": "AlSb", "cell": "four atoms", "unstrained_a_by_Vegards_law_A": 6.165, "mean_strain_in_plane_percent": 0.0, "strain_along_growth_axis_percent": -0.0, "mean_tensile_stress_in_plane_GPa": -0.0, "mean_bond_lengths_A": {"Al–Sb": 2.67}, "band_gap_eV": {"HSE06": 1.748, "HSE06 with spin–orbit coupling": 1.543}, "HSE06_valleys_above_conduction_edge_eV": {"Δ": [0.0, 0.0, 0.0], "X": [0.02, 0.02, 0.02], "L": [0.17, 0.17, 0.17, 0.17], "Γ": [0.48]}, "r2SCAN_splitting_of_top_two_valence_bands_eV": 0.0, "structure_before_relaxing": {"cell_A": [[4.359, 0.0, 0.0], [0.0, 6.165, 0.0], [0.0, 0.0, 4.359]], "symbols": ["Al", "Sb", "Al", "Sb"], "positions_A": [[0.0, 0.0, 1.09], [0.0, 1.541, 3.269], [2.18, 3.082, 3.269], [2.18, 4.624, 1.09]]}, "structure_after_relaxing": {"cell_A": [[4.359, 0.0, 0.0], [0.0, 6.165, 0.0], [0.0, 0.0, 4.359]], "symbols": ["Al", "Sb", "Al", "Sb"], "positions_A": [[0.0, 0.0, 1.09], [0.0, 1.541, 3.269], [2.18, 3.082, 3.269], [2.18, 4.624, 1.09]]}}, "superlattice_before_relaxing": {"cell_A": [[8.719, 0.0, 0.0], [0.0, 12.33, 0.0], [0.0, 0.0, 34.52]], "symbols": ["Mg", "S", "Mg", "S", "Mg", "Te", "Mg", "Te", "Mg", "S", "Mg", "S", "Mg", "Te", "Mg", "S", "Mg", "Te", "Mg", "Te", "Mg", "Te", "Mg", "Te", "Mg", "S", "Mg", "S", "Mg", "Te", "Mg", "Te", "Mg", "S", "Mg", "S", "Mg", "Te", "Mg", "Te", "Mg", "S", "Mg", "S", "Mg", "Te", "Mg", "S", "Mg", "Te", "Mg", "Te", "Mg", "Te", "Mg", "Te", "Mg", "S", "Mg", "S", "Mg", "Te", "Mg", "Te", "Al", "Sb", "Al", "Sb", "Al", "Sb", "Al", "Sb", "Al", "Sb", "Al", "Sb", "Al", "Sb", "Al", "Sb", "Al", "Sb", "Al", "Sb", "Al", "Sb", "Al", "Sb", "Al", "Sb", "Al", "Sb", "Al", "Sb", "Al", "Sb", "Al", "Sb", "Al", "Sb", "Al", "Sb", "Al", "Sb", "Al", "Sb", "Al", "Sb", "Al", "Sb", "Al", "Sb", "Al", "Sb", "Al", "Sb", "Al", "Sb", "Al", "Sb", "Al", "Sb", "Al", "Sb", "Al", "Sb", "Al", "Sb"], "positions_A": [[0.015, 12.116, 1.253], [0.071, 1.431, 3.132], [1.996, 3.032, 3.019], [2.147, 4.68, 1.16], [0.208, 12.294, 5.13], [0.065, 1.423, 7.518], [2.178, 3.251, 7.668], [2.153, 4.689, 5.262], [0.182, 6.198, 1.254], [0.057, 7.831, 3.123], [2.166, 9.239, 3.186], [2.15, 10.756, 1.186], [0.002, 6.438, 5.156], [0.076, 7.817, 7.55], [2.164, 9.606, 7.509], [2.134, 10.715, 5.244], [4.363, 11.957, 1.142], [4.301, 1.485, 3.16], [6.732, 2.829, 3.191], [6.546, 4.693, 1.138], [4.163, 12.114, 5.296], [4.286, 1.407, 7.535], [6.529, 3.042, 7.46], [6.557, 4.702, 5.247], [4.148, 6.179, 1.262], [4.29, 7.834, 3.121], [6.539, 9.042, 3.002], [6.579, 10.751, 1.19], [4.346, 6.396, 5.131], [4.31, 7.836, 7.538], [6.582, 9.422, 7.675], [6.587, 10.734, 5.228], [0.015, 12.116, 9.794], [0.071, 1.431, 11.674], [1.996, 3.032, 11.56], [2.147, 4.68, 9.701], [0.208, 12.294, 13.671], [0.065, 1.423, 16.059], [2.178, 3.251, 16.209], [2.153, 4.689, 13.803], [0.182, 6.198, 9.795], [0.057, 7.831, 11.664], [2.166, 9.239, 11.727], [2.15, 10.756, 9.728], [0.002, 6.438, 13.697], [0.076, 7.817, 16.091], [2.164, 9.606, 16.05], [2.134, 10.715, 13.785], [4.363, 11.957, 9.683], [4.301, 1.485, 11.701], [6.732, 2.829, 11.732], [6.546, 4.693, 9.68], [4.163, 12.114, 13.838], [4.286, 1.407, 16.077], [6.529, 3.042, 16.002], [6.557, 4.702, 13.788], [4.148, 6.179, 9.804], [4.29, 7.834, 11.662], [6.539, 9.042, 11.543], [6.579, 10.751, 9.732], [4.346, 6.396, 13.672], [4.31, 7.836, 16.079], [6.582, 9.422, 16.216], [6.587, 10.734, 13.769], [8.719, 0.0, 18.173], [8.719, 1.541, 20.352], [2.18, 3.082, 20.352], [2.18, 4.624, 18.173], [8.719, 0.0, 22.532], [8.719, 1.541, 24.712], [2.18, 3.082, 24.712], [2.18, 4.624, 22.532], [8.719, 0.0, 26.891], [8.719, 1.541, 29.071], [2.18, 3.082, 29.071], [2.18, 4.624, 26.891], [8.719, 0.0, 31.251], [8.719, 1.541, 33.43], [2.18, 3.082, 33.43], [2.18, 4.624, 31.251], [8.719, 6.165, 18.173], [8.719, 7.706, 20.352], [2.18, 9.248, 20.352], [2.18, 10.789, 18.173], [8.719, 6.165, 22.532], [8.719, 7.706, 24.712], [2.18, 9.248, 24.712], [2.18, 10.789, 22.532], [8.719, 6.165, 26.891], [8.719, 7.706, 29.071], [2.18, 9.248, 29.071], [2.18, 10.789, 26.891], [8.719, 6.165, 31.251], [8.719, 7.706, 33.43], [2.18, 9.248, 33.43], [2.18, 10.789, 31.251], [4.359, 0.0, 18.173], [4.359, 1.541, 20.352], [6.539, 3.082, 20.352], [6.539, 4.624, 18.173], [4.359, 0.0, 22.532], [4.359, 1.541, 24.712], [6.539, 3.082, 24.712], [6.539, 4.624, 22.532], [4.359, 0.0, 26.891], [4.359, 1.541, 29.071], [6.539, 3.082, 29.071], [6.539, 4.624, 26.891], [4.359, 0.0, 31.251], [4.359, 1.541, 33.43], [6.539, 3.082, 33.43], [6.539, 4.624, 31.251], [4.359, 6.165, 18.173], [4.359, 7.706, 20.352], [6.539, 9.248, 20.352], [6.539, 10.789, 18.173], [4.359, 6.165, 22.532], [4.359, 7.706, 24.712], [6.539, 9.248, 24.712], [6.539, 10.789, 22.532], [4.359, 6.165, 26.891], [4.359, 7.706, 29.071], [6.539, 9.248, 29.071], [6.539, 10.789, 26.891], [4.359, 6.165, 31.251], [4.359, 7.706, 33.43], [6.539, 9.248, 33.43], [6.539, 10.789, 31.251]]}, "superlattice_after_relaxing": {"cell_A": [[8.719, 0.0, 0.0], [0.0, 12.33, 0.0], [0.0, 0.0, 34.52]], "symbols": ["Mg", "S", "Mg", "S", "Mg", "Te", "Mg", "Te", "Mg", "S", "Mg", "S", "Mg", "Te", "Mg", "S", "Mg", "Te", "Mg", "Te", "Mg", "Te", "Mg", "Te", "Mg", "S", "Mg", "S", "Mg", "Te", "Mg", "Te", "Mg", "S", "Mg", "S", "Mg", "Te", "Mg", "Te", "Mg", "S", "Mg", "S", "Mg", "Te", "Mg", "S", "Mg", "Te", "Mg", "Te", "Mg", "Te", "Mg", "Te", "Mg", "S", "Mg", "S", "Mg", "Te", "Mg", "Te", "Al", "Sb", "Al", "Sb", "Al", "Sb", "Al", "Sb", "Al", "Sb", "Al", "Sb", "Al", "Sb", "Al", "Sb", "Al", "Sb", "Al", "Sb", "Al", "Sb", "Al", "Sb", "Al", "Sb", "Al", "Sb", "Al", "Sb", "Al", "Sb", "Al", "Sb", "Al", "Sb", "Al", "Sb", "Al", "Sb", "Al", "Sb", "Al", "Sb", "Al", "Sb", "Al", "Sb", "Al", "Sb", "Al", "Sb", "Al", "Sb", "Al", "Sb", "Al", "Sb", "Al", "Sb", "Al", "Sb", "Al", "Sb"], "positions_A": [[0.006, 12.039, 1.104], [0.078, 1.242, 3.091], [2.0, 2.825, 2.888], [2.153, 4.512, 1.036], [0.212, 12.119, 5.08], [0.065, 1.26, 7.45], [2.176, 3.087, 7.534], [2.162, 4.506, 5.121], [0.196, 6.106, 1.152], [0.066, 7.679, 3.078], [2.178, 9.076, 3.117], [2.149, 10.6, 1.075], [0.008, 6.245, 5.076], [0.058, 7.638, 7.461], [2.145, 9.422, 7.399], [2.142, 10.556, 5.163], [4.358, 11.885, 0.912], [4.304, 1.283, 3.07], [6.739, 2.625, 3.125], [6.561, 4.56, 1.122], [4.167, 11.956, 5.228], [4.291, 1.25, 7.465], [6.535, 2.879, 7.385], [6.556, 4.522, 5.162], [4.159, 6.066, 1.194], [4.296, 7.679, 3.094], [6.543, 8.877, 2.886], [6.569, 10.591, 1.029], [4.349, 6.223, 5.078], [4.297, 7.661, 7.466], [6.562, 9.25, 7.547], [6.587, 10.573, 5.11], [0.006, 11.936, 9.709], [0.072, 1.243, 11.596], [1.996, 2.837, 11.403], [2.154, 4.506, 9.565], [0.201, 12.113, 13.604], [0.024, 1.362, 15.942], [2.175, 3.12, 16.003], [2.148, 4.53, 13.599], [0.192, 6.027, 9.711], [0.062, 7.665, 11.577], [2.176, 9.069, 11.597], [2.146, 10.586, 9.61], [-0.004, 6.248, 13.598], [0.032, 7.632, 16.024], [2.153, 9.408, 15.852], [2.145, 10.554, 13.642], [4.358, 11.794, 9.607], [4.303, 1.297, 11.658], [6.739, 2.647, 11.661], [6.558, 4.516, 9.611], [4.18, 11.942, 13.82], [4.339, 1.368, 16.01], [6.545, 3.072, 16.044], [6.561, 4.531, 13.697], [4.16, 5.998, 9.721], [4.298, 7.662, 11.571], [6.543, 8.874, 11.416], [6.571, 10.578, 9.606], [4.355, 6.195, 13.561], [4.312, 7.637, 15.973], [6.542, 9.27, 16.077], [6.589, 10.559, 13.632], [8.731, 0.079, 18.318], [8.717, 1.732, 20.415], [2.179, 3.27, 20.462], [2.183, 4.738, 18.254], [8.718, 0.175, 22.597], [8.721, 1.709, 24.789], [2.179, 3.257, 24.827], [2.178, 4.799, 22.647], [8.72, 0.175, 26.978], [8.717, 1.724, 29.153], [2.18, 3.264, 29.199], [2.178, 4.802, 27.01], [8.732, 0.189, 31.334], [8.742, 1.625, 33.57], [2.177, 3.215, 33.563], [2.183, 4.8, 31.404], [8.729, 6.241, 18.325], [8.715, 7.88, 20.427], [2.177, 9.417, 20.423], [2.182, 10.9, 18.218], [8.718, 6.339, 22.614], [8.719, 7.886, 24.791], [2.178, 9.43, 24.807], [2.178, 10.957, 22.612], [8.718, 6.344, 26.968], [8.714, 7.876, 29.153], [2.178, 9.412, 29.195], [2.178, 10.956, 27.004], [8.721, 6.351, 31.338], [8.733, 7.854, 33.527], [2.167, 9.397, 33.556], [2.184, 10.966, 31.379], [4.344, 0.087, 18.358], [4.359, 1.735, 20.443], [6.537, 3.28, 20.445], [6.534, 4.756, 18.24], [4.358, 0.17, 22.608], [4.356, 1.71, 24.787], [6.538, 3.249, 24.805], [6.539, 4.798, 22.634], [4.356, 0.169, 26.962], [4.36, 1.728, 29.12], [6.538, 3.271, 29.155], [6.539, 4.803, 26.973], [4.346, 0.203, 31.293], [4.333, 1.623, 33.521], [6.539, 3.107, 33.408], [6.534, 4.801, 31.346], [4.347, 6.26, 18.299], [4.361, 7.883, 20.417], [6.54, 9.429, 20.463], [6.534, 10.933, 18.285], [4.359, 6.34, 22.608], [4.357, 7.886, 24.792], [6.539, 9.426, 24.831], [6.539, 10.96, 22.647], [4.358, 6.344, 26.974], [4.362, 7.876, 29.162], [6.539, 9.426, 29.211], [6.539, 10.962, 27.018], [4.355, 6.367, 31.362], [4.343, 7.858, 33.573], [6.549, 9.369, 33.547], [6.534, 10.981, 31.399]]}, "run_times": ["r²SCAN+rVV10 relaxation of a strained layer in VASP, 2 runs (4 to 32 atoms): 86 to 3,354 s each on 16 vCPUs (AMD EPYC).", "r²SCAN and HSE06 levels of a strained layer in VASP, 2 runs (4 to 32 atoms): 51 to 1,070 s each on 16 vCPUs (AMD EPYC).", "r²SCAN levels of a strained layer, without and with spin–orbit coupling, in VASP, 2 runs (4 to 32 atoms): 33 to 816 s each on 16 vCPUs (AMD EPYC).", "r²SCAN relaxation of the superlattice in VASP (128 atoms): 2,716 s on 60 vCPUs (AMD EPYC)."]}